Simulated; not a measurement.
{"formula": "Sr(NO3)2", "space_group": "Pa-3", "property": "point defect", "of": {"defect": "O vacancy"}, "method": {"name": "HSE06 supercell at one k-point, with the atoms held where r²SCAN left them after a search in PBEsol, and corrected for its size", "program": "VASP 6.6.1, with our DFT code for the band gap and the permittivities, and pydefect 0.10.1 for the correction", "known_error": "Seven anion vacancies' levels were 0.5 eV from measured ones on average."}, "notes": ["Charges from +2 to −2 were calculated, in a supercell of 72 atoms whose images lie 11.0 Å apart. There, at one mean-value k-point, away from Γ, VASP relaxed eight defect structures with PBEsol, and then, with r²SCAN, the best at each charge that the defect held. A relaxation stops, often at its first step in the second functional, once it is predicted to gain under 4 meV more in the first or 8 meV in the second, and that gain is counted. One that runs out of steps may have up to 50 meV left. The size correction (after Kumagai and Oba) uses a static permittivity of 5.6.", "The remaining notes are on the crystal's structure and ground state.", "The gap in r²SCAN is typically 20 to 30% too narrow, by our tests."], "caution": "Some of these results are doubtful; see the notes after them.", "values": {"stable_charges": null, "transition_levels": null}, "structure": {"cell": {"a": 7.767}, "sites": [["Sr", "4a", 0, 0, 0], ["N", "8c", 0.3412, 0.3412, 0.3412], ["O", "24d", 0.0273, 0.7296, 0.7806]], "relaxed_in": "r²SCAN", "starting_structure": "a measured one from the Crystallography Open Database"}, "ground_state": {"method": "r²SCAN", "program": "our DFT code", "energy_above_hull_meV_per_atom": 0, "magnetic_order": "none"}, "notes_on_the_results": {"notes": ["VASP then ran HSE06 on four of the defect's structures and on the perfect cell, with the atoms held. Those are the states that were stable in r²SCAN or might become so, and the hybrid hasn't tested any other charge. The valence-band top is the perfect cell's highest level, moved by r²SCAN's step from its k-point to the true top, and the gap of 5.9 eV is HSE06's by our DFT code.", "Its levels in HSE06 aren't settled, since not every run finished soundly.", "Counting from the valence-band top, the study from r²SCAN's energies, in the same gap, has (+1/0) at 1.41 eV.", "These further numbers aren't settled. By HSE06's own states, at +1 and 0, (+1/0) lies 1.37 eV above the valence-band top."]}, "run_times": {"this_property": ["Our DFT code, r²SCAN single point (36 atoms, 3×3×3 k-mesh): 7 s on 4 vCPUs (Intel Xeon 6975P-C).", "Our DFT code, HSE06 single point (36 atoms, 3×3×3 k-mesh): 44 s on 16 vCPUs (AMD EPYC).", "Our DFT code, HSE06 single point with band energies (36 atoms, 3×3×3 k-mesh, bands at 1 k-point): 76 s on 16 vCPUs (AMD EPYC).", "Our DFT code, r²SCAN single point with band energies (36 atoms, 54 k-points, bands at 4 k-points): 16 s on 4 vCPUs (AMD EPYC).", "Our DFT code, r²SCAN DFPT Γ-point phonons, permittivity and Born charges with their ground state (36 atoms, 3×3×3 k-mesh, further k-points of its own for the field's response): 47 s on 16 vCPUs (AMD EPYC).", "pydefect, finite-size charge corrections, 11 runs: 2 to 3 s each on 4 vCPUs (AMD EPYC), summing to 32 s.", "Its runs, timed or not, include those on the perfect crystal, and the semilocal search for the defect's structures."]}}